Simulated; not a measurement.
{"formula": "Ca2ZnZrS5", "space_group": "Cmc2_1", "property": "band gap under pressure", "method": {"name": "r²SCAN, from cells of slightly less and more volume with the shape and atoms relaxed, at 0 K", "program": "dft", "known_error": "In our tests of r²SCAN on nine mostly stiff crystals without moments, the gap's dE/d ln V was on average 1.0 eV from the measured one and its dE/dP 7 meV per GPa, though a soft crystal's error per GPa can be many times that."}, "notes": ["The remaining notes are on the crystal's structure and ground state.", "The gap in r²SCAN is typically 20 to 30% too narrow, by our tests."], "values": {"gap_slope_with_pressure_meV_per_GPa": -105, "gap_slope_with_log_volume_eV": 4.24, "least_direct_gap_slope_with_log_volume_eV": 4.05, "hydrostatic_bulk_modulus_GPa": 40.3}, "structure": {"cell": {"a": 3.806, "b": 16.546, "c": 12.283}, "sites": [["Ca", "4a", 0, 0.095, 0], ["Ca", "4a", 0, 0.1248, 0.3507], ["Zn", "4a", 0, 0.4417, 0.2229], ["Zr", "4a", 0, 0.2161, 0.639], ["S", "4a", 0, 0.0597, 0.615], ["S", "4a", 0, 0.2769, 0.9939], ["S", "4a", 0, 0.2973, 0.2792], ["S", "4a", 0, 0.3661, 0.6639], ["S", "4a", 0, 0.4998, 0.3887]], "relaxed_in": "r²SCAN", "starting_structure": "a calculated one from the Alexandria database"}, "ground_state": {"method": "r²SCAN", "program": "dft", "energy_above_hull_meV_per_atom": 60, "band_gap_eV": 1.24, "magnetic_order": "none"}, "notes_on_the_results": {"notes": ["With 2% less and more volume (steps of 0.02 in ln V), and the shape and atoms relaxed, the pressure changes by +0.83 and −0.78 GPa, which is a bulk modulus of 40.3 GPa. Each 1% of volume changes a by 0.18%, b by 0.15% and c by 0.66%.", "The r²SCAN gap changes by −85 meV when squeezed and by +85 meV when stretched, so dE/d ln V is 4.24 eV and dE/dP is −105.1 meV per GPa.", "The least direct gap changes by −81 meV when squeezed and by +81 meV when stretched, so its dE/d ln V is 4.05 eV and its dE/dP is −100.6 meV per GPa."]}, "run_times": {"this_property": ["r²SCAN relaxation in a fixed cell, 6 runs (18 atoms, 120 k-points): from 22 s (3 steps) to 36 s (5 steps) on 16 vCPUs (AMD EPYC), summing to 3.0 min.", "r²SCAN single point with band energies, 3 runs (18 atoms, 24 k-points, bands at 54 k-points): 14 to 16 s each on 16 vCPUs (AMD EPYC), summing to 45 s.", "Together these used 60 vCPU-minutes."]}}